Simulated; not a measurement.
{"formula": "C10H10N4S", "space_group": "P-1", "property": "electric field gradients and quadrupole couplings", "method": {"name": "r²SCAN+rVV10", "program": "dft", "known_error": "In our tests on 74 crystals, 83 quadrupole couplings of various elements lay typically 10% from the measured ones, and within 25% four times in five, though small ones can be far off."}, "notes": ["The gradients are for atoms at rest. Vzz is the tensor's principal value of largest size. A coupling is the size of eQVzz/h, for the isotope's tabulated quadrupole moment Q (Stone, IAEA, INDC(NDS)-0833, 2021). A site's number counts its element's sites in the structure's order.", "Our tests had no ²H, and no ¹⁴N in a molecule. Where water or a CH₃, NH₃ or NH₄ group turns, a measured coupling is an average, and can be far smaller.", "The remaining notes are on the crystal's structure and ground state.", "In a crystal of molecules, the gap in r²SCAN+rVV10 was typically 35 to 45% narrower than by G₀W₀ in our tests."], "caution": "Some of these results are doubtful; see the notes after them.", "values": {"sites": {"C1": {"Vzz_1e21_V_per_m2": 2.43, "asymmetry": 0.47}, "C2": {"Vzz_1e21_V_per_m2": 3.03, "asymmetry": 0.06}, "C3": {"Vzz_1e21_V_per_m2": 3.55, "asymmetry": 0.39}, "C4": {"Vzz_1e21_V_per_m2": -2.46, "asymmetry": 0.09}, "C5": {"Vzz_1e21_V_per_m2": 3.06, "asymmetry": 0.22}, "C6": {"Vzz_1e21_V_per_m2": 3.35, "asymmetry": 0.06}, "C7": {"Vzz_1e21_V_per_m2": 3.23, "asymmetry": 0.12}, "C8": {"Vzz_1e21_V_per_m2": -1.51, "asymmetry": 0.07}, "C9": {"Vzz_1e21_V_per_m2": 1.4, "asymmetry": 0.43}, "C10": {"Vzz_1e21_V_per_m2": 3.03, "asymmetry": 0.15}, "H1": {"Vzz_1e21_V_per_m2": 2.91, "asymmetry": 0.05, "isotope": "2H", "quadrupole_coupling_size_MHz": 0.201, "highest_NQR_line_MHz": 0.153}, "H2": {"Vzz_1e21_V_per_m2": 2.64, "asymmetry": 0.08, "isotope": "2H", "quadrupole_coupling_size_MHz": 0.182, "highest_NQR_line_MHz": 0.14}, "H3": {"Vzz_1e21_V_per_m2": 2.89, "asymmetry": 0.05, "isotope": "2H", "quadrupole_coupling_size_MHz": 0.2, "highest_NQR_line_MHz": 0.152}, "H4": {"Vzz_1e21_V_per_m2": 2.85, "asymmetry": 0.07, "isotope": "2H", "quadrupole_coupling_size_MHz": 0.197, "highest_NQR_line_MHz": 0.151}, "H5": {"Vzz_1e21_V_per_m2": 2.76, "asymmetry": 0.21, "isotope": "2H", "quadrupole_coupling_size_MHz": 0.191, "highest_NQR_line_MHz": 0.153}, "H6": {"Vzz_1e21_V_per_m2": 2.84, "asymmetry": 0.05, "isotope": "2H", "quadrupole_coupling_size_MHz": 0.196, "highest_NQR_line_MHz": 0.149}, "H7": {"Vzz_1e21_V_per_m2": 2.75, "asymmetry": 0.04, "isotope": "2H", "quadrupole_coupling_size_MHz": 0.19, "highest_NQR_line_MHz": 0.144}, "H8": {"Vzz_1e21_V_per_m2": 2.69, "asymmetry": 0.04, "isotope": "2H", "quadrupole_coupling_size_MHz": 0.186, "highest_NQR_line_MHz": 0.141}, "H9": {"Vzz_1e21_V_per_m2": 2.78, "asymmetry": 0.04, "isotope": "2H", "quadrupole_coupling_size_MHz": 0.192, "highest_NQR_line_MHz": 0.146}, "H10": {"Vzz_1e21_V_per_m2": 2.87, "asymmetry": 0.06, "isotope": "2H", "quadrupole_coupling_size_MHz": 0.198, "highest_NQR_line_MHz": 0.152}, "N1": {"Vzz_1e21_V_per_m2": -8.57, "asymmetry": 0.87, "Vzz_axis": "at 34° to its shortest bond (to C)", "isotope": "14N", "quadrupole_coupling_size_MHz": 4.24, "highest_NQR_line_MHz": 4.1}, "N2": {"Vzz_1e21_V_per_m2": -7.16, "asymmetry": 0.52, "Vzz_axis": "at 90° to its shortest bond (to N)", "isotope": "14N", "quadrupole_coupling_size_MHz": 3.54, "highest_NQR_line_MHz": 3.11}, "N3": {"Vzz_1e21_V_per_m2": -10.6, "asymmetry": 0.74, "Vzz_axis": "at 40° to its shortest bond (to C)", "isotope": "14N", "quadrupole_coupling_size_MHz": 5.22, "highest_NQR_line_MHz": 4.88}, "N4": {"Vzz_1e21_V_per_m2": -6.98, "asymmetry": 0.78, "Vzz_axis": "at 88° to the line to its nearest atom, an H", "isotope": "14N", "quadrupole_coupling_size_MHz": 3.45, "highest_NQR_line_MHz": 3.26}, "S": {"Vzz_1e21_V_per_m2": 22.5, "asymmetry": 0.44, "isotope": "33S", "quadrupole_coupling_size_MHz": 37.8, "highest_NQR_line_MHz": 19.5}}}, "structure": {"cell": {"a": 6.784, "b": 7.283, "c": 10.751, "alpha": 77.65, "beta": 87.13, "gamma": 70.26}, "sites": [["C", "2i", 0.0225, 0.2489, -0.0021], ["C", "2i", 0.0248, 0.5432, 0.2137], ["C", "2i", 0.0717, 0.8317, 0.8886], ["C", "2i", 0.0948, 0.8175, 0.4009], ["C", "2i", 0.109, 0.6215, 0.1031], ["C", "2i", 0.1909, 0.4067, 0.7753], ["C", "2i", 0.24, 0.2001, 0.9866], ["C", "2i", 0.2403, 0.9919, 0.6436], ["C", "2i", 0.3233, 0.7359, 0.387], ["C", "2i", 0.323, 0.278, 0.8758], ["H", "2i", 0.1254, 0.4412, 0.2919], ["H", "2i", 0.2417, 0.7868, 0.8865], ["H", "2i", 0.2538, 0.4709, 0.6887], ["H", "2i", 0.2777, 0.5807, 0.0939], ["H", "2i", 0.3262, 0.1343, 0.4659], ["H", "2i", 0.3414, 0.1037, 0.0662], ["H", "2i", 0.363, 0.6249, 0.3272], ["H", "2i", 0.3845, 0.8543, 0.3424], ["H", "2i", 0.3955, 0.6652, 0.4811], ["H", "2i", 0.4916, 0.2385, 0.8676], ["N", "2i", 0.0094, 0.2388, 0.5022], ["N", "2i", 0.0383, 0.0331, 0.6893], ["N", "2i", 0.0476, 0.0461, 0.2038], ["N", "2i", 0.2128, 0.1233, 0.5319], ["S", "2i", 0.4687, 0.8206, 0.704]], "relaxed_in": "r²SCAN+rVV10", "starting_structure": "a measured one from the Crystallography Open Database"}, "ground_state": {"method": "r²SCAN+rVV10", "program": "dft", "energy_above_hull_meV_per_atom": 248, "magnetic_order": "none"}, "notes_on_the_results": {"notes": ["By Löwdin's projections, N1's p orbital along the axis of Vzz holds 1.54 electrons, and the two across it 1.12 each on average; N2's p orbital along the axis of Vzz holds 1.48 electrons, and the two across it 1.14 each on average; N3's p orbital along the axis of Vzz holds 1.57 electrons, and the two across it 1.10 each on average. These counts move charge from anions to cations, so they compare only between sites with like neighbours, and to about 0.03 electron. In our tests such counts followed large changes of a gradient, but not always those of about 10%.", "Where the asymmetry is near 1, Vzz's sign and axis say little.", "The remaining notes are on the crystal's structure and ground state.", "Its volume ends 7% smaller than in the measured structure from which it began. The calculation leaves out thermal and zero-point expansion."]}, "run_times": {"this_property": ["r²SCAN+rVV10 single point with electric field gradients (50 atoms, 90 k-points): 25 s on 16 vCPUs (AMD EPYC).", "r²SCAN+rVV10 single point (50 atoms, 90 k-points): 30 s on 16 vCPUs (AMD EPYC).", "Together these used 15 vCPU-minutes."]}}